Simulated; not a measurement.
{"formula": "Pd12AgBi3", "space_group": "P4/mmm", "property": "electric field gradients and quadrupole couplings", "method": {"name": "r²SCAN", "program": "dft", "known_error": "In our tests on 74 crystals, 83 quadrupole couplings of various elements lay typically 10% from the measured ones, and within 25% four times in five, though small ones can be far off."}, "notes": ["Spin–orbit coupling is left out, which can move the gradients at and beside Bi. In our tests it moved some heavy elements' by next to nothing, and Bi's in Bi₂Se₃ by over half."], "caution": "Some of these results are doubtful; see the notes after them.", "values": {"sites": null}, "structure": {"cell": {"a": 4.068, "c": 16.233}, "sites": [["Pd", "1a", 0, 0, 0], ["Pd", "1b", 0, 0, 0.5], ["Pd", "2g", 0, 0, 0.2524], ["Pd", "4i", 0, 0.5, 0.1196], ["Pd", "4i", 0, 0.5, 0.3741], ["Ag", "1c", 0.5, 0.5, 0], ["Bi", "1d", 0.5, 0.5, 0.5], ["Bi", "2h", 0.5, 0.5, 0.2367]], "relaxed_in": "r²SCAN", "starting_structure": "a calculated one from the Alexandria database"}, "ground_state": {"method": "r²SCAN", "program": "dft", "energy_above_hull_meV_per_atom": 2, "magnetic_order": "none"}, "notes_on_the_results": {"notes": ["The gradients are for atoms at rest. Vzz is the tensor's principal value of largest size, in 10²¹ V/m², and η its asymmetry. C_Q is the size of eQVzz/h, for ²⁰⁹Bi, which has spin 9/2 and Q = −422 mb (arXiv:2503.19488). A site's number counts its element's sites in the structure's order. None is given as a value, since a gradient at Bi didn't settle.", "The gradient at Bi1 didn't settle, since its Vzz of about +0.25 changes by 0.70 on a coarser mesh of k-points.", "At Bi2, Vzz = −2.62 along c and η = 0, so ²⁰⁹Bi has C_Q = 26.7 MHz and its highest NQR line at 4.45 MHz.", "By Löwdin's projections, Bi2's p orbital along the axis of Vzz holds 1.01 electrons, and the two across it 0.99 each on average. These counts move charge from anions to cations, so they compare only between sites with like neighbours, and to about 0.03 electron. In our tests an imbalance of under 0.2 electron followed the gradient poorly.", "Vzz at other sites: Pd1 −0.09, Pd2 −9.10, Pd3 −9.06, Pd4 −4.95, Pd5 −8.42, Ag +1.57. Vzz at Pd1 is unsure, since it changes much with the k-points.", "At another element's site that isn't called unsure, a coarser mesh of k-points may change the gradient by up to a quarter, or by 0.04 × 10²¹ V/m² where it is small."]}, "run_times": {"this_property": ["r²SCAN single point with electric field gradients (16 atoms, 676 k-points, 800 eV cutoff): 72 s on 16 vCPUs (Intel Xeon).", "r²SCAN single point with electric field gradients (16 atoms, 324 k-points, 800 eV cutoff): 3.5 min on 4 vCPUs (Intel Xeon).", "r²SCAN single point (16 atoms, 768 k-points): 61 s on 16 vCPUs (Intel Xeon).", "Together these used 49 vCPU-minutes."]}}